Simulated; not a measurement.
{"formula": "K2NaGaO3", "space_group": "Cmme", "property": "spin–orbit splittings at the band edges", "method": {"name": "r²SCAN with spin–orbit coupling", "program": "dft", "known_error": "In our tests on 11 semiconductors with no atom heavier than tellurium, r²SCAN's split-off energies were typically 5% under the measured ones (in Carrier and Wei, arXiv:cond-mat/0403409), while its gaps are usually too narrow, and its spin splittings have had only one test against measurement (Sakano et al., arXiv:1205.3005)."}, "notes": ["The bands, and so the gap, were made self-consistent with spin–orbit coupling, with no atom moved.", "The crystal has an inversion, which with time reversal keeps every level twofold, so no band's spins are split.", "Coordinates of k are in the reciprocal axes of the conventional cell.", "The remaining notes are on the crystal's structure and ground state.", "The gap in r²SCAN is typically 20 to 30% too narrow, by our tests."], "values": {"r²SCAN_gap_without_the_coupling_eV": 3.35, "r²SCAN_gap_with_the_coupling_eV": 3.35, "valence_top_at": "zone-boundary point k = (0, 1, 0.5)", "conduction_bottom_at": "Γ", "valence_spin_splitting_meV": 0, "valence_spin_splitting_coefficient_α_eV_Å": 0, "conduction_spin_splitting_meV": 0, "conduction_spin_splitting_coefficient_α_eV_Å": 0}, "structure": {"cell": {"a": 6.112, "b": 10.986, "c": 6.635}, "sites": [["K", "4a", 0.25, 0, 0], ["K", "4g", 0, 0.25, 0.3442], ["Na", "4b", 0.25, 0, 0.5], ["Ga", "4g", 0, 0.25, 0.8333], ["O", "4e", 0.25, 0.25, 0], ["O", "8m", 0, 0.1081, 0.6885]], "relaxed_in": "r²SCAN", "starting_structure": "a calculated one, made by putting other elements into a structure from the Materials Project or the Crystallography Open Database and relaxing it with the learned potential PET-OMat"}, "ground_state": {"method": "r²SCAN", "program": "dft", "energy_above_hull_meV_per_atom": 0, "magnetic_order": "none"}, "notes_on_the_results": {"notes": ["Without the coupling, neither edge is a threefold level that lies clear of the other bands, so no split-off energy is given."]}, "run_times": {"this_property": ["r²SCAN+SOC single point with band energies (14 atoms, 48 k-points, with a search for the band edges over many further k-points): 7 s on 16 vCPUs (AMD EPYC)."]}}